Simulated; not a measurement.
{"formula": "Li2PbGeSe2S2", "space_group": "C2", "property": "refractive index and optical absorption", "method": {"name": "r²SCAN with spin–orbit coupling, by independent particles, with the shift that would give HSE06's gap without the coupling, and without excitons, local fields or phonons", "program": "dft", "known_error": "In our tests it missed 15 measured gaps of compounds of Tl, Pb or Bi by 0.4 eV on average, mostly too low, and eight refractive indices were 4% too high."}, "notes": ["Each transition is smeared by 0.1 eV, which limits how well an onset is placed.", "The remaining notes are on the crystal's structure and ground state.", "The gap in r²SCAN is typically 20 to 30% too narrow, by our tests.", "With spin–orbit coupling a gap in r²SCAN is usually too narrow, so it needn't be nearer the real one than the gap without."], "caution": "Some of these results are doubtful; see the notes after them.", "values": {"refractive_index_at_long_wavelengths": 2.7, "electronic_permittivity": 7.29, "refractive_index_at_589_nm": 3.2, "refractive_index_at_589_nm_by_polarisation": {"at 51° from c": 3.01, "along b": 3.18, "at 13° from a": 3.41}, "birefringence_at_long_wavelengths": 0.122, "birefringence_at_589_nm": 0.403, "abbe_number": null, "onset_of_direct_absorption_at_1_per_μm_eV": 2.09, "onset_above_band_gap_eV": 0.2, "onset_of_direct_absorption_at_10_per_μm_eV": 2.59, "direct_absorption_at_589_nm_per_μm": 1.2, "efficiency_of_an_ideal_solar_cell_0.5_μm_thick_by_direct_absorption_percent": 18.5}, "structure": {"cell": {"a": 10.445, "b": 6.706, "c": 6.662, "beta": 128.58}, "sites": [["Li", "4c", 0.2513, 0, 0.2687], ["Pb", "2a", 0, 0.4678, 0], ["Ge", "2b", 0, 0.0199, 0.5], ["Se", "4c", 0.166, 0.8117, 0.8612], ["S", "4c", 0.1523, 0.2091, 0.4482]], "relaxed_in": "r²SCAN", "starting_structure": "a calculated one from the Open Quantum Materials Database"}, "ground_state": {"method": "r²SCAN", "program": "dft", "energy_above_hull_meV_per_atom": 13, "magnetic_order": "none"}, "notes_on_the_results": {"notes": ["Every transition is moved up by 0.42 eV, which without the coupling would make the least direct gap 2.72 eV, as in HSE06. The coupling narrows r²SCAN's least direct gap by 0.67 eV, to 1.63 eV, which the shift makes 2.05 eV. It narrows r²SCAN's band gap by 0.66 eV, and the same change turns the 2.55 eV in HSE06 into 1.89 eV.", "The absorption at 589 nm is rough: near that height above the edge, a sum on this k-mesh without the coupling is up to 70% off the converged absorption. The absorption that is given below without the coupling is the converged one.", "Some polarisation reaches 1 per μm at 2.06 eV, and at 2.23 eV all of them do, a spread of 0.17 eV. The first polarisation lies along b and the last at 64° from c, 90° apart.", "Up to 9 eV, the mean ε₂, smoothed by 0.1 eV, has peaks of 8.1 at 4.2 eV and 8.0 at 6.8 eV.", "Light of 589 nm lies above the direct gap, so the index there is the real part of a complex one, which we haven't tested and which can change fast with the wavelength. The mean index rises by 0.3916 from 656 to 486 nm, for an Abbe number of 5.6, which doesn't count, since the crystal absorbs at or near those wavelengths.", "Sunlight (AM1.5G) offers 17.1 mA/cm² above the band gap of 1.89 eV, of which a film 500 nm thick on a mirror, with no reflection at its front, absorbs 12.7 by direct transitions. With only the radiative loss of a perfect absorber with that gap, a film's efficiency would be 18.5%.", "Without the coupling, by the same functional and shift, absorption would reach 1 per μm at 2.80 eV, which is 0.25 eV above its band gap of 2.55 eV; the spread between polarisations would be 0.10 eV; the index at 589 nm would be 2.90; a film's efficiency would be 6.8%."]}, "run_times": {"this_property": ["r²SCAN single point (8 atoms, 60 k-points): 9 s on 4 vCPUs (Intel Xeon).", "HSE06 single point with band energies (8 atoms, 60 k-points, bands at 7 k-points): 23 s on 16 vCPUs (Intel Xeon).", "r²SCAN+SOC single point with band energies (8 atoms, 60 k-points, with a search for the band edges over many further k-points): 13 s on 16 vCPUs (Intel Xeon).", "r²SCAN+SOC single point with independent-particle optics (8 atoms, 105 k-points, 2,835-point k-mesh for the optics, 148 bands): 11 min on 16 vCPUs (Intel Xeon).", "r²SCAN single point with independent-particle optics (8 atoms, 105 k-points, 2,835-point k-mesh for the optics, 74 bands): 84 s on 16 vCPUs (Intel Xeon).", "r²SCAN single point with independent-particle optics (8 atoms, 105 k-points, 74 bands, k·p interpolation between the k-points): 46 s on 4 vCPUs (Intel Xeon).", "Together these used 3.5 vCPU-hours."]}}